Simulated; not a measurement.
{"material": "ZrVSi on Si(001)", "family": "metallic compounds on silicon and germanium", "design": {"semiconductor": "Si", "face": "(001)", "contact": "ZrVSi"}, "name": "ZrVSi on Si(001)", "semiconductor": "Si", "semiconductor_face": "(001)", "contact": "ZrVSi", "contact_structure": "relaxed from COD 9008332", "contact_space_group": "P4/nmm", "spin": "none, so any magnetic order is left out", "terminating_element": null, "segregated_element": null, "method": "Periodic cells of alternating semiconductor and contact, each with two interfaces and its own orientation of the contact, which takes the strain. The learned potential PET-MAD chose each cell's endings and arrangement. Our DFT code then relaxed all but the semiconductor's middle in r²SCAN (PAW, 480 eV). A barrier joins r²SCAN's Fermi level to the bulk's HSE06 band edges through the electrostatic potential in that middle, with spin–orbit coupling in the valence edge. It and the interface energy are means of the cell's two interfaces. The interface energy is against the bulk semiconductor and the strained contact, whose strain energy is the learned potential's, at the chemical potentials given, which are in the middle of any range that is left free, and against the pure element for any added atoms. That with no reservoir has each cell at the potentials that favour it least, of those that the two crystals allow. A relaxation has settled once its forces are under 0.12 eV/Å and the next step promises under 0.03 eV, or once they are under 0.35 eV/Å and two steps have gained under 0.03 eV.", "check_against_measurements": {"summary": "This method failed its comparison with measurements on such contacts. Against published barriers of 12 compound contacts on Si and Ge, half of them sputtered nitrides and most with one reading, it was 0.30 eV off (root mean square). The difference between two contacts was 0.36 eV off, which is worse than the 0.26 eV of predicting none, and had the right sign in only 7 of 18 pairs that differ by 0.2 eV or more. Three of the nitrides, including the worst miss, had an amorphous layer at the interface, which the calculation lacks, but it fails without them too. SiGe and interface energies are unchecked. So these values are this method's, and aren't known to be a real contact's.", "properties": {}}, "notes": ["with one cell, the barrier is that of the arrangement found, and another search could give a different one", "every interface is clean and at 0 K; the search lets the outer 3 to 4 Å of each crystal mix, which for a reactive metal can take up most or all of the contact, as that may be only 11 Å thick", "the search is short and can miss the lowest arrangement, and the barriers have no image lowering or band bending", "the k-mesh is shifted to leave out the zone's centre, so states at a band's very edge aren't sampled; a negative barrier means that the Fermi level lies in the band, and its size is rough", "VASP supplied the band edges' small steps from the k-mesh to the true extrema, and the spin–orbit shift"], "caution": "Some of these results are doubtful; see the notes after them.", "electron_barrier_eV": -0.12, "hole_barrier_eV": 1.24, "hse06_band_gap_eV": 1.12, "interface_energy_J_per_m2": 0.35, "interface_energy_with_no_reservoir_J_per_m2": 1.67, "values_are": "means over the cells", "cells_without_a_result": 0, "barrier_standard_error_eV": 0.14, "barrier_standard_error_is": "from the 0.14 eV by which such a contact's cells usually scatter", "chemical_potentials_against_the_elements_eV": {"Si": 0.0, "Zr": -1.22, "V": -1.22}, "cells": [{"contact_face": "(001)", "contact_strains_percent": [4.6, 4.6], "area_angstrom2": 59.2, "formula": "Si80V16Zr24", "electron_barrier_eV": -0.12, "hole_barrier_eV": 1.24, "interface_energy_J_per_m2": 0.35, "k_mesh": [4, 4, 1], "largest_force_eV_per_angstrom": 0.023, "relaxation_settled": true, "thickest_mixed_layer_angstrom": 0.0, "contact_atoms": 56, "contact_atoms_over_3.6_angstrom_from_the_semiconductors": 40, "structure_from_the_learned_potential": {"lattice_angstrom": [[7.693, 0.0, 0.0], [0.0, 7.693, 0.0], [1.919, -0.006, 37.998]], "species": ["Si", "Si", "Si", "Si", "Zr", "Zr", "Zr", "Zr", "Zr", "Zr", "Zr", "Zr", "Si", "Si", "Si", "Si", "Si", "Si", "Si", "Si", "Si", "Si", "Si", "Si", "Si", "Si", "Si", "Si", "Si", "Si", "Si", "Si", "Si", "Si", "Si", "Si", "Si", "Si", "Si", "Si", "Si", "Si", "Si", "Si", "Si", "Si", "Si", "Si", "Si", "Si", "Si", "Si", "Si", "Si", "Si", "Si", "Si", "Si", "Si", "Si", "Si", "Si", "Si", "Si", "Si", "Si", "Si", "Si", "Si", "Si", "Si", "Si", "Si", "Si", "Si", "Si", "Zr", "Zr", "Zr", "Zr", "Zr", "Zr", "Zr", "Zr", "Si", "Si", "Si", "Si", "V", "V", "V", "V", "V", "V", "V", "V", "Si", "Si", "Si", "Si", "Zr", "Zr", "Zr", "Zr", "Zr", "Zr", "Zr", "Zr", "Si", "Si", "Si", "Si", "V", "V", "V", "V", "V", "V", "V", "V"], "cartesian_positions_angstrom": [[1.929, 3.851, -13.76], [1.929, 7.697, -13.76], [5.775, 7.697, -13.76], [5.775, 3.851, -13.76], [0.006, 5.776, -13.014], [0.006, 1.93, -13.014], [3.852, 5.776, -13.014], [3.852, 1.93, -13.014], [1.93, 3.853, -10.965], [1.93, 7.7, -10.965], [5.776, 7.7, -10.965], [5.776, 3.853, -10.965], [0.008, 5.778, -10.262], [0.008, 1.931, -10.262], [3.854, 5.778, -10.262], [3.854, 1.931, -10.262], [1.933, 1.927, -8.816], [5.779, 5.773, -8.816], [5.779, 1.927, -8.816], [1.933, 5.773, -8.816], [5.771, 7.696, -7.462], [1.926, 7.696, -7.462], [1.926, 3.849, -7.462], [5.771, 3.849, -7.462], [3.848, 3.847, -6.118], [3.848, 0.001, -6.118], [0.002, 3.847, -6.12], [0.002, 0.001, -6.12], [3.846, 5.77, -4.76], [3.846, 1.923, -4.76], [0.0, 5.77, -4.76], [0.0, 1.923, -4.76], [5.77, 1.923, -3.4], [5.77, 5.77, -3.4], [1.923, 1.923, -3.4], [1.923, 5.77, -3.4], [5.77, 3.846, -2.04], [5.77, 7.693, -2.04], [1.923, 3.846, -2.04], [1.923, 7.693, -2.04], [0.0, 0.0, -0.68], [0.0, 3.846, -0.68], [3.846, 0.0, -0.68], [3.846, 3.846, -0.68], [0.0, 1.923, 0.68], [0.0, 5.77, 0.68], [3.846, 1.923, 0.68], [3.846, 5.77, 0.68], [1.923, 5.77, 2.04], [1.923, 1.923, 2.04], [5.77, 5.77, 2.04], [5.77, 1.923, 2.04], [1.923, 7.693, 3.4], [1.923, 3.846, 3.4], [5.77, 7.693, 3.4], [5.77, 3.846, 3.4], [3.846, 3.846, 4.76], [3.846, 0.0, 4.76], [0.0, 3.846, 4.76], [0.0, 0.0, 4.76], [3.844, 5.769, 6.118], [3.844, 1.923, 6.118], [7.69, 5.769, 6.12], [7.69, 1.923, 6.12], [5.766, 5.766, 7.461], [1.922, 1.92, 7.461], [1.922, 5.767, 7.461], [5.766, 1.92, 7.461], [5.771, 7.688, 8.811], [1.924, 7.688, 8.811], [1.924, 3.842, 8.811], [5.771, 3.842, 8.811], [7.692, 3.837, 10.258], [-0.001, 7.683, 10.258], [3.846, 3.837, 10.258], [3.846, 7.683, 10.258], [1.924, 5.759, 10.957], [5.771, 1.913, 10.957], [5.771, 5.759, 10.957], [1.924, 1.913, 10.957], [3.848, -0.003, 13.009], [3.848, 3.844, 13.009], [0.002, -0.003, 13.009], [0.002, 3.844, 13.009], [5.77, 1.918, 13.751], [1.923, 5.765, 13.751], [1.923, 1.918, 13.751], [5.77, 5.765, 13.751], [3.844, 5.766, 15.483], [3.844, 1.919, 15.483], [7.69, 5.766, 15.483], [7.69, 1.919, 15.483], [5.768, 7.688, 15.482], [5.768, 3.842, 15.482], [1.922, 7.688, 15.482], [1.922, 3.842, 15.482], [3.847, 7.688, 17.201], [3.847, 3.842, 17.201], [0.0, 7.688, 17.201], [0.0, 3.842, 17.201], [5.771, 5.767, 17.953], [5.771, 1.92, 17.953], [1.925, 5.767, 17.953], [1.925, 1.92, 17.953], [3.849, -0.0, 20.042], [3.849, 3.846, 20.042], [0.002, -0.0, 20.042], [0.002, 3.846, 20.042], [5.77, 5.768, 20.789], [5.77, 1.922, 20.789], [1.924, 5.768, 20.789], [1.924, 1.922, 20.789], [3.844, 5.769, 22.505], [3.844, 1.922, 22.505], [7.691, 5.769, 22.505], [7.691, 1.922, 22.505], [5.77, 7.692, 22.505], [5.77, 3.845, 22.505], [1.923, 7.692, 22.505], [1.923, 3.845, 22.505]]}, "structure_relaxed_in_r2scan": {"lattice_angstrom": [[7.693, 0.0, 0.0], [0.0, 7.693, 0.0], [1.918, -0.005, 38.046]], "species": ["Si", "Si", "Si", "Si", "Zr", "Zr", "Zr", "Zr", "Zr", "Zr", "Zr", "Zr", "Si", "Si", "Si", "Si", "Si", "Si", "Si", "Si", "Si", "Si", "Si", "Si", "Si", "Si", "Si", "Si", "Si", "Si", "Si", "Si", "Si", "Si", "Si", "Si", "Si", "Si", "Si", "Si", "Si", "Si", "Si", "Si", "Si", "Si", "Si", "Si", "Si", "Si", "Si", "Si", "Si", "Si", "Si", "Si", "Si", "Si", "Si", "Si", "Si", "Si", "Si", "Si", "Si", "Si", "Si", "Si", "Si", "Si", "Si", "Si", "Si", "Si", "Si", "Si", "Zr", "Zr", "Zr", "Zr", "Zr", "Zr", "Zr", "Zr", "Si", "Si", "Si", "Si", "V", "V", "V", "V", "V", "V", "V", "V", "Si", "Si", "Si", "Si", "Zr", "Zr", "Zr", "Zr", "Zr", "Zr", "Zr", "Zr", "Si", "Si", "Si", "Si", "V", "V", "V", "V", "V", "V", "V", "V"], "cartesian_positions_angstrom": [[1.927, 3.85, -13.779], [1.927, 7.696, -13.779], [5.774, 7.696, -13.779], [5.774, 3.85, -13.779], [0.004, 5.773, -13.028], [0.004, 1.926, -13.028], [3.85, 5.773, -13.028], [3.85, 1.926, -13.028], [1.926, 3.85, -10.977], [1.926, 7.696, -10.977], [5.773, 7.696, -10.977], [5.773, 3.85, -10.977], [0.004, 5.773, -10.287], [0.004, 1.926, -10.287], [3.85, 5.773, -10.287], [3.85, 1.926, -10.287], [1.927, 1.925, -8.812], [5.774, 5.772, -8.812], [5.774, 1.925, -8.812], [1.927, 5.772, -8.812], [5.771, 7.694, -7.472], [1.924, 7.694, -7.472], [1.924, 3.848, -7.472], [5.771, 3.848, -7.472], [3.847, 3.847, -6.122], [3.847, 0.0, -6.122], [0.001, 3.847, -6.121], [0.001, 0.0, -6.121], [3.846, 5.77, -4.76], [3.846, 1.923, -4.76], [0.0, 5.77, -4.76], [0.0, 1.923, -4.76], [5.77, 1.923, -3.4], [5.77, 5.77, -3.4], [1.923, 1.923, -3.4], [1.923, 5.77, -3.4], [5.77, 3.846, -2.04], [5.77, 7.693, -2.04], [1.923, 3.846, -2.04], [1.923, 7.693, -2.04], [0.0, 0.0, -0.68], [0.0, 3.846, -0.68], [3.846, 0.0, -0.68], [3.846, 3.846, -0.68], [0.0, 1.923, 0.68], [0.0, 5.77, 0.68], [3.846, 1.923, 0.68], [3.846, 5.77, 0.68], [1.923, 5.77, 2.04], [1.923, 1.923, 2.04], [5.77, 5.77, 2.04], [5.77, 1.923, 2.04], [1.923, 7.693, 3.4], [1.923, 3.846, 3.4], [5.77, 7.693, 3.4], [5.77, 3.846, 3.4], [3.846, 3.846, 4.76], [3.846, 0.0, 4.76], [0.0, 3.846, 4.76], [0.0, 0.0, 4.76], [3.844, 5.769, 6.119], [3.844, 1.923, 6.119], [7.691, 5.769, 6.119], [7.691, 1.923, 6.119], [5.768, 5.768, 7.466], [1.921, 1.921, 7.466], [1.921, 5.768, 7.466], [5.768, 1.921, 7.466], [5.77, 7.69, 8.804], [1.923, 7.69, 8.804], [1.923, 3.844, 8.804], [5.77, 3.844, 8.804], [7.692, 3.841, 10.275], [-0.0, 7.688, 10.275], [3.846, 3.841, 10.275], [3.846, 7.688, 10.275], [1.923, 5.764, 10.96], [5.769, 1.918, 10.96], [5.769, 5.764, 10.96], [1.923, 1.918, 10.96], [3.846, -0.002, 13.013], [3.846, 3.845, 13.013], [-0.0, -0.002, 13.013], [-0.0, 3.845, 13.013], [5.769, 1.921, 13.76], [1.923, 5.768, 13.76], [1.923, 1.921, 13.76], [5.769, 5.768, 13.76], [3.846, 5.767, 15.485], [3.846, 1.921, 15.485], [7.692, 5.767, 15.485], [7.692, 1.921, 15.485], [5.769, 7.691, 15.475], [5.769, 3.844, 15.475], [1.922, 7.691, 15.475], [1.922, 3.844, 15.475], [3.846, 7.691, 17.21], [3.846, 3.844, 17.21], [-0.001, 7.691, 17.21], [-0.001, 3.844, 17.21], [5.769, 5.768, 17.979], [5.769, 1.921, 17.979], [1.922, 5.768, 17.979], [1.922, 1.921, 17.979], [3.845, -0.002, 20.042], [3.845, 3.844, 20.042], [-0.001, -0.002, 20.042], [-0.001, 3.844, 20.042], [5.769, 5.768, 20.812], [5.769, 1.921, 20.812], [1.923, 5.768, 20.812], [1.923, 1.921, 20.812], [3.846, 5.768, 22.549], [3.846, 1.921, 22.549], [7.692, 5.768, 22.549], [7.692, 1.921, 22.549], [5.768, 7.691, 22.539], [5.768, 3.845, 22.539], [1.922, 7.691, 22.539], [1.922, 3.845, 22.539]]}}], "notes_on_the_results": {"notes": ["at electron barriers under 0.11 eV the Fermi level is inside r²SCAN's own conduction band, whose electrons may hold the barrier up", "the search could add or remove atoms at the chemical potentials given, as if from a reservoir, and the interface energy includes what that gained; had the two crystals been their only source, with pure elements left over, the same cells would give 1.67 J/m², or less if those elements reacted in turn"]}, "run_times": ["structure search with the learned potential PET-MAD, 5 runs (108 to 163 atoms): 700 to 866 s each on 16 vCPUs (AMD EPYC).", "r²SCAN relaxation in our DFT code (120 atoms): 48 s on 16 vCPUs (AMD EPYC).", "r²SCAN single point in our DFT code (120 atoms): 338 s on 16 vCPUs (AMD EPYC)."]}